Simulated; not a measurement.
{"formula": "BaLaSb2Se6", "space_group": "P2_1/c", "property": "spin–orbit splittings at the band edges", "method": {"name": "r²SCAN with spin–orbit coupling", "program": "dft", "known_error": "In our tests on 11 semiconductors with no atom heavier than tellurium, r²SCAN's split-off energies were typically 5% under the measured ones (in Carrier and Wei, arXiv:cond-mat/0403409), while its gaps are usually too narrow, and its spin splittings have had only one test against measurement (Sakano et al., arXiv:1205.3005)."}, "notes": ["The bands, and so the gap, were made self-consistent with spin–orbit coupling, with no atom moved.", "The crystal has an inversion, which with time reversal keeps every level twofold, so no band's spins are split.", "Coordinates of k are in the reciprocal axes of the conventional cell.", "The remaining notes are on the crystal's structure and ground state.", "Without spin–orbit coupling, a narrow gap in r²SCAN+rVV10 of a compound of Sb, Te, Hg or Tl can be too wide as well as too narrow."], "values": {"r²SCAN_gap_without_the_coupling_eV": 0.78, "r²SCAN_gap_with_the_coupling_eV": 0.75, "valence_top_at": "near k = (0.47, 0, −0.17)", "conduction_bottom_at": "near k = (0.01, 0, 0.42)", "valence_spin_splitting_meV": 0, "valence_spin_splitting_coefficient_α_eV_Å": 0, "conduction_spin_splitting_meV": 0, "conduction_spin_splitting_coefficient_α_eV_Å": 0}, "structure": {"cell": {"a": 4.397, "b": 15.309, "c": 16.874, "beta": 92.68}, "sites": [["Ba", "4e", 0.2378, 0.2101, 0.3273], ["La", "4e", 0.2046, 0.1268, 0.5929], ["Sb", "4e", 0.202, 0.6304, 0.4732], ["Sb", "4e", 0.2303, 0.5263, 0.6967], ["Se", "4e", 0.1692, 0.5337, 0.2055], ["Se", "4e", 0.1943, 0.0875, 0.9104], ["Se", "4e", 0.2465, 0.1715, 0.1281], ["Se", "4e", 0.2686, 0.7086, 0.0226], ["Se", "4e", 0.2797, 0.6734, 0.7791], ["Se", "4e", 0.3269, 0.0137, 0.4418]], "relaxed_in": "r²SCAN+rVV10", "starting_structure": "a calculated one from the Materials Project"}, "ground_state": {"method": "r²SCAN+rVV10", "program": "dft", "energy_above_hull_meV_per_atom": 0, "magnetic_order": "none"}, "notes_on_the_results": {"notes": ["Without the coupling, the valence edge at the zone-boundary point k = (0.5, 0, 0) has three levels within 262 meV. With it, the second pair of levels there lies 97 meV lower than the first, and the third 260 meV lower. The closest fit to one threefold level has a split-off energy of under 1 meV. That doesn't count as a value, since unrelated levels can fit so small an energy by chance.", "Without the coupling, the conduction edge isn't a threefold level that lies clear of the other bands, so it gets no split-off energy."]}, "run_times": {"this_property": ["r²SCAN single point (40 atoms, 8 k-points): 35 s on 4 vCPUs (AMD EPYC).", "r²SCAN single point (40 atoms, 40 k-points): 27 s on 16 vCPUs (AMD EPYC).", "r²SCAN single point with band energies, 5 runs (40 atoms, 24 k-points): from 24 s (bands at 10 k-points) to 84 s (bands at 75 k-points) on 16 vCPUs (AMD EPYC), summing to 3.7 min.", "r²SCAN+SOC single point with band energies (40 atoms, 20 k-points, with a search for the band edges over many further k-points): 2.5 min on 16 vCPUs (AMD EPYC).", "Together these used 1.8 vCPU-hours."]}}